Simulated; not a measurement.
{"formula": "Zr2TaFe8Al", "space_group": "R3m", "property": "orbital make-up of the electronic states", "method": {"name": "r²SCAN, with Löwdin's projections of the states", "program": "our DFT code", "known_error": "In our tests on 61 crystals, our DFT code and VASP agreed within 0.05 eV on a centre and 1 point on a share nine times in ten, but another choice of orbitals often changes a share by 10 to 60% of itself, and typically moves a centre by 0.1 eV, or by 0.3 for an early metal's d and 0.7 for a metal's p."}, "notes": ["Our DFT code projects the states on free atoms' orbitals, made orthogonal by Löwdin's method, and our own script averages over energy, so counts and shares are approximate.", "A shell's centre is the mean energy of the middle 80% of its filled states, over all its element's atoms, and its marks are the means around their 10% and 90% points. Its count includes its share of the bonds, so a formally empty shell has one too.", "Energies are from the Fermi level, and states are counted down to −12 eV, or −17 for Zr 4d, Ta 5d and Al 3p. A shell may have gaps between its marks, so its centre is a mean and needn't be a level. Weight in a distant band can pull a mark far out, and the centre too.", "Densities of states are of both spins, and are converged to about 5%, except beside narrow peaks and in dips. Those at the Fermi level are averaged over about 0.1 eV, so beside a steep edge they take in its tail.", "The rest of the states lies in shells that aren't named, such as most elements' outer s, or in no orbital, as between the atoms. Most metals' empty p shells aren't projected on, so their neighbours' counts and shares take in part of that weight.", "These states are calculated without spin–orbit coupling, which would split Ta 5d.", "The remaining notes are on the crystal's structure and ground state.", "r²SCAN puts the magnetic metals Cr, Fe and Co too low in energy beside many of their compounds, so one that has been made can seem unstable, most of all where that element is among its competing phases.", "The magnetic orders were compared without spin–orbit coupling, which is strong on Ta, and can change which is lowest.", "r²SCAN can give a metal moments that are too large, or that the real one lacks, and can choose the wrong order."], "values": {"filled_shells": {"Zr 4d": {"electrons_per_atom": 3.3, "centre_eV": -2.46, "lower_mark_eV": -4.9, "upper_mark_eV": -0.7}, "Ta 5d": {"electrons_per_atom": 4.0, "centre_eV": -2.52, "lower_mark_eV": -4.5, "upper_mark_eV": -0.7}, "Fe 3d": {"electrons_per_atom": 6.8, "centre_eV": -2.49, "lower_mark_eV": -4.3, "upper_mark_eV": -0.9}, "Al 3p": {"electrons_per_atom": 2.6, "centre_eV": -3.27, "lower_mark_eV": -5.7, "upper_mark_eV": -0.9}}, "states_at_the_fermi_level_per_eV_per_atom": 0.54, "mean_states_per_eV_per_atom_in_ranges_from_the_fermi_level": {"−1.5 to 0 eV": 1.12, "−0.3 to 0 eV": 0.52, "0 to 0.3 eV": 0.52, "0 to 1.5 eV": 0.82}, "shares_at_the_fermi_level_percent": {"Fe 3d": 58, "Zr 4d": 12, "Ta 5d": 10, "Al 3p": 5, "the rest": 15}, "states_at_the_fermi_level_per_eV_per_atom_of_its_element": {"Zr 4d": 0.4, "Ta 5d": 0.63, "Fe 3d": 0.47, "Al 3p": 0.33}}, "structure": {"cell": {"a": 4.908, "c": 24.036}, "sites": [["Zr", "3a", 0, 0, 0], ["Zr", "3a", 0, 0, 0.4957], ["Ta", "3a", 0, 0, 0.6222], ["Fe", "3a", 0, 0, 0.3097], ["Fe", "3a", 0, 0, 0.8096], ["Fe", "9b", 0.1669, 0.8331, 0.8935], ["Fe", "9b", 0.168, 0.832, 0.3931], ["Al", "3a", 0, 0, 0.124]], "relaxed_in": "r²SCAN", "starting_structure": "a calculated one, made by putting other elements into a structure from the Materials Project or the Crystallography Open Database and relaxing it with the learned potential PET-OMat"}, "ground_state": {"method": "r²SCAN", "program": "our DFT code", "energy_above_hull_meV_per_atom": 32, "magnetic_order": "ferrimagnetic"}, "notes_on_the_results": {"notes": ["Within 1.5 eV of the Fermi level the density of states, per eV and atom and averaged over about 0.1 eV, is highest (1.99) at −1.30 eV. Within 1.5 eV of the Fermi level it is lowest (0.47) at +0.30 eV."]}, "run_times": {"this_property": ["Our DFT code, r²SCAN single point with density of states (12 atoms, 9×9×9 k-mesh, 16×16×16 k-mesh for the density of states, spin-polarised): 2.0 min on 16 vCPUs (AMD EPYC)."]}}